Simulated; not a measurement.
{"formula": "BiSBr", "space_group": "Pnma", "property": "relaxed structure and ground state", "method": {"name": "B3LYP", "program": "dft", "in_general": "The crystal is relaxed with density functional theory in a plane-wave PAW code, using B3LYP, a hybrid functional that was fitted to molecules, with a fifth of exact exchange, with spin. DFT starts from a learned potential's guess (PET-MAD or PET-OMat) where that lies near the starting structure, and from the starting structure too where the guess goes far. A few collinear magnetic orders are tried wherever a moment survives, and the relaxation keeps the starting symmetry unless such an order lowers it. All this is at 0 K, for perfectly ordered crystals, without zero-point energy, spin–orbit coupling, a Hubbard U or long-range dispersion forces. Here r²SCAN relaxes each crystal first and searches its magnetic orders. B3LYP then relaxes it again on a coarser k-mesh, and its energy is corrected to the usual mesh by the change that r²SCAN shows between the two. In HSE06, where we tested it, that leaves an error of about 2 meV per atom in an insulator, and up to 20 in a metal. Where both functionals give a crystal no moments and a gap of over 0.15 eV, and r²SCAN shows that the coarser mesh displaces its structure, that is corrected in the same way.", "caveats": ["Spin–orbit coupling, which is left out, may narrow this gap. In our tests on 266 insulators with bismuth, pooled over methods from PBE and r²SCAN to hybrids and G₀W₀, it took 0.45 eV off the gap in the median, and up to 1.7."]}, "caution": "Some of these results are doubtful; see the notes after them.", "values": {"volume_Å3_per_atom": 37.26, "density_g_per_cm3": 4.77, "formation_energy_eV_per_atom": -0.568, "band_gap_eV": 2.98, "least_direct_gap_eV": 2.98, "magnetic_order": "none"}, "structure": {"cell": {"a": 8.558, "b": 4.151, "c": 12.588}, "sites": [["Bi", "4c", 0.0772, 0.25, 0.1229], ["S", "4c", 0.325, 0.25, 0.4917], ["Br", "4c", 0.0831, 0.25, 0.7384]], "relaxed_in": "B3LYP", "starting_structure": "a calculated one from the Materials Project", "before_relaxation": {"space_group": "Pnma", "cell": {"a": 8.39, "b": 4.085, "c": 10.011}, "sites": [["Bi", "4c", 0.128, 0.25, 0.1326], ["S", "4c", 0.3347, 0.25, 0.4524], ["Br", "4c", 0.0126, 0.25, 0.6789]]}}, "notes_on_the_results": {"notes": ["Relaxed BiSBr: space group Pnma, 12 atoms in the primitive cell, 37.26 Å³ per atom, 4.77 g/cm³", "Neighbours: Bi has 3 S (1 at 2.60 and 2 at 2.78 Å) and 2 Br at 3.04 Å. S has 3 Bi (1 at 2.60 and 2 at 2.78 Å). Br has 2 Bi at 3.04 Å (86° apart). The shortest Bi–Bi distance is 3.95 Å.", "The strongest bonds, judged by their lengths, form chains, and the shortest contact between those is S–Br at 3.73 Å.", "Formation energy: −0.568 eV per atom, from rhombohedral Bi (space group R-3m), orthorhombic S₈ (space group Fddd) and solid Br₂ (space group Cmce).", "Magnetism: no moments.", "r²SCAN had relaxed the crystal to 28.83 Å³ per atom.", "Band gap (B3LYP): 2.98 eV, direct, at Γ. Spin–orbit coupling, which is left out, may narrow this gap. In our tests on 266 insulators with bismuth, pooled over methods from PBE and r²SCAN to hybrids and G₀W₀, it took 0.45 eV off the gap in the median, and up to 1.7. On this structure r²SCAN's gap is 2.19 eV, and direct."], "on_the_method": {"caveats": ["Its layers, chains or molecules are all but unbound in this functional, so its volume probably depends on where the relaxation stopped."]}}, "run_times": {"this_calculation": ["r²SCAN single point, 3 runs (12 atoms): from 10 s (20 k-points) to 38 s (36 k-points, spin-polarised) on 4 vCPUs (Intel Xeon), summing to 73 s.", "r²SCAN relaxation (12 atoms, 36 k-points, 8 steps): 72 s on 4 vCPUs (Intel Xeon).", "r²SCAN relaxation (12 atoms, 120 k-points, 2 steps): 8 s on 16 vCPUs (AMD EPYC).", "B3LYP relaxation, 2 runs (12 atoms, 20 k-points): 93 s (2 steps) and 22 min (27 steps) on 16 vCPUs.", "r²SCAN single point with band energies (12 atoms, 30 k-points, bands at 54 k-points): 7 s on 16 vCPUs (AMD EPYC).", "r²SCAN single point with band energies (12 atoms, 30 k-points, bands at 4 k-points): 17 s on 4 vCPUs (Intel Xeon).", "B3LYP single point (12 atoms, 30 k-points): 86 s on 16 vCPUs (AMD EPYC).", "Together these used 7.0 vCPU-hours."]}}